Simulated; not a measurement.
{"formula": "PbCO3", "space_group": "Pnma", "property": "point defect", "of": {"defect": "La on Pb's site"}, "method": {"name": "DD-RSH-CAM supercell at one k-point, with the atoms held where r²SCAN left them after a search in PBEsol, and corrected for its size", "program": "VASP 6.6.1, with our DFT code for the band gap and the permittivities, and pydefect 0.10.1 for the correction", "known_error": "Seventeen donors' levels were 0.19 eV from measured ones on average, but the six deeper than 0.1 eV were 0.4 off and the worst 1.7."}, "notes": ["Charges from +1 to −1 were calculated, in a supercell of 80 atoms whose images lie 10.5 Å apart. There, at one mean-value k-point, away from Γ, VASP relaxed eleven defect structures with PBEsol, and then, with r²SCAN, the best at each charge that the defect held. A relaxation stops, often at its first step in the second functional, once it is predicted to gain under 4 meV more in the first or 8 meV in the second, and that gain is counted. One that runs out of steps may have up to 50 meV left. The size correction (after Kumagai and Oba) uses a static permittivity of 20 to 34 by axis.", "Where La has a partly filled d or f shell, its levels are less sure, since its structures and spins come from semilocal functionals, and a hybrid too can misplace such a shell.", "This La has its usual valence at a charge of +1, so at −1 the last electrons may be trapped on the host's atoms beside it. Only the nearest neighbours are listed, so longer bonds may be left out.", "In our tests on nine oxides of Zn, Cd or main-group metals, DD-RSH-CAM's gap was always wider than the measured one, by 0.7 eV on average. So this gap may be too wide, and levels may lie nearer one edge or both than is given.", "The remaining notes are on the crystal's structure and ground state.", "The gap in r²SCAN is typically 20 to 30% too narrow, by our tests.", "With spin–orbit coupling a gap in r²SCAN is usually too narrow, so it needn't be nearer the real one than the gap without."], "caution": "Some of these results are doubtful; see the notes after them.", "values": {"host_band_gap_eV": 5.91, "stable_charges": [1, -1], "transition_levels": [{"charges": "+1/-1", "above_valence_band_eV": 4.91, "below_conduction_band_eV": 1.01}]}, "structure": {"cell": {"a": 6.094, "b": 5.189, "c": 8.529}, "sites": [["Pb", "4c", 0.2459, 0.25, 0.0831], ["C", "4c", 0.0886, 0.25, 0.7397], ["O", "4c", 0.097, 0.25, 0.5888], ["O", "8d", 0.0906, 0.0351, 0.8155]], "relaxed_in": "r²SCAN", "starting_structure": "a calculated one from the Materials Project"}, "ground_state": {"method": "r²SCAN", "program": "our DFT code", "energy_above_hull_meV_per_atom": 0, "magnetic_order": "none"}, "notes_on_the_results": {"notes": ["VASP then ran DD-RSH-CAM on three of the defect's structures and on the perfect cell, with the atoms held. Those are the states that were stable in r²SCAN or might become so, with any other spin that lay lowest in PBEsol but that neither of the two could hold, and the hybrid hasn't tested any other charge. The valence-band top is the perfect cell's highest level, moved by r²SCAN's step from its k-point to the true top, and the gap of 5.9 eV is DD-RSH-CAM's by our DFT code. These values leave out spin–orbit coupling, which narrows the ground state's gap by 0.27 eV. DD-RSH-CAM's share of exact exchange falls from 100% at short range to 26% at long range, which is the inverse of the crystal's electronic permittivity, and is half way between at 0.4 Å.", "As the Fermi level rises through the gap, the defect's charge goes from +1 to −1. (+1/−1) lies 4.91 eV above the valence-band top and 1.01 eV below the conduction-band bottom. It takes more than one electron at once (negative U), and there the charge 0 lies 0.99 eV higher by a hydrogen-like estimate.", "Counting from the valence-band top, the study from r²SCAN's energies, in HSE06's gap of 4.6 eV, has (+1/−1) at 3.81 eV. That puts (+1/−1) 0.82 eV below HSE06's conduction-band bottom.", "At a charge of +1, it has 9 O at 2.49 to 2.66 Å and 3 C at 3.01 Å, where Pb had 9 O at 2.59 to 2.77 Å and 3 C at 3.09 Å. At a charge of −1, it has 9 O at 2.48 to 2.67 Å and 3 C at 3.02 to 3.12 Å, where Pb had 9 O at 2.59 to 2.77 Å and 3 C at 3.09 Å, and 2 C atoms have moved 0.7 to 0.8 Å off their sites.", "At a charge of −1, DD-RSH-CAM leaves a force of 0.7 eV/Å, net of any in the perfect cell, on an atom, so that state might gain up to some tenths of an eV by relaxing.", "The remaining notes are on the crystal's structure and ground state.", "The crystal's relaxation began in space group P2_1/c with 20 atoms in the primitive cell, and ended within 0.03 Å of the higher symmetry of space group Pnma."]}, "run_times": {"this_property": ["Our DFT code, r²SCAN DFPT permittivity and Born charges with their ground state (20 atoms, 36 k-points, further k-points of its own for the field's response): 16 s on 16 vCPUs (Intel Xeon).", "Our DFT code, RPA@r²SCAN dielectric matrix at one q-point with its ground state (20 atoms, 2 k-points, 1,125 empty bands, 150 eV screening cutoff): 30 s on 16 vCPUs (Intel Xeon).", "Our DFT code, DD-RSH-CAM single point (20 atoms, 24 k-points): 42 s on 16 vCPUs (Intel Xeon).", "Our DFT code, DD-RSH-CAM's screened stand-in single point with band energies (20 atoms, 24 k-points, bands at 1 k-point): 69 s on 16 vCPUs (Intel Xeon).", "Our DFT code, r²SCAN single point, 2 runs (20 atoms): 13 s (36 k-points) and 24 s (144 k-points) on 4 vCPUs (AMD EPYC).", "Our DFT code, HSE06 single point with band energies (20 atoms, 24 k-points, bands at 1 k-point): 44 s on 16 vCPUs (AMD EPYC).", "Our DFT code, r²SCAN single point with band energies (20 atoms, 90 k-points, bands at 4 k-points): 19 s on 4 vCPUs (AMD EPYC).", "Our DFT code, r²SCAN DFPT Γ-point phonons, permittivity and Born charges with their ground state (20 atoms, 36 k-points, further k-points of its own for the field's response): 36 s on 16 vCPUs (AMD EPYC).", "pydefect, finite-size charge corrections, 20 runs: 1 to 4 s each on 4 vCPUs (AMD EPYC), summing to 45 s.", "Its runs, timed or not, include those on the perfect crystal, and the semilocal search for the defect's structures."]}}